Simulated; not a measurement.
{"subject": "α-Ga₂O₃ with Sb on 1.56% of the Ga sites (6.5×10²⁰ cm⁻³)", "series": ["Dopants on 1.56% of the Ga sites of α-Ga₂O₃ (6.5×10²⁰ cm⁻³)", "Sb on Ga in α-Ga₂O₃"], "host": {"name": "α-Ga₂O₃", "space_group": "R-3c", "conventional_vectors_ang": {"a": [4.986, 0.0, 0.0], "b": [-2.493, 4.318, 0.0], "c": [0.0, 0.0, 13.444]}, "about": "Its lattice was relaxed beforehand in our DFT code, with r²SCAN.", "conduction_edge_at": "Γ", "valence_edge_at": "0.45 of the way from Γ to X"}, "cell": {"about": "One neutral dopant in a periodic cell with the undoped lattice, so the dopants form an ordered array, all of them substitutional, with no pairs, clusters or compensating defects. It doesn't show whether so much can be dissolved, or how much of it would be active in a real sample. In particular, one neutral dopant can't form a negative DX centre by taking another's electron.", "formula": "Ga63O96Sb", "nearest_dopants_apart_ang": 12.4, "vectors_ang": [[9.971, 5.757, 4.481], [-9.971, 5.757, 4.481], [0.0, -11.514, 4.481]]}, "structure": {"method": "r²SCAN in VASP 6.6.1 (our patched build), on a k-mesh of 3×3×3, through Γ, with our own optimiser. PBEsol first relaxed 6 starts with no symmetry in a cell of 80 atoms: the dopant on its site, with its neighbours moved out or in, with a bond broken in either of two ways, and shaken. r²SCAN then relaxed the lowest few there, each with the symmetry that it nearly had, and the best once more with no symmetry and a bond stretched. That search was repeated in a cell of 40 atoms, where free electrons cost more, and its best form, if new, was tried too. The lowest, and up to five others that might be lower at this concentration, were then relaxed in this cell. A form with less symmetry is taken only if it's lower by about 0.03 eV. In r²SCAN, a dopant whose valence differs from the replaced atom's began with a moment, and unless one is given lost it, or was lower without it. A hybrid's own relaxation, which wasn't run, might trap a carrier that this leaves free.", "known_error": "The search can miss a lower form for a dopant with two or more spare electrons. ", "site": "Ga site, beside 6 O", "point_group": "3", "keeps_the_site's_symmetry": true, "dopant's_move_ang": 0.19, "bonds_ang": ["O 2.161", "O 2.161", "O 2.161", "O 2.248", "O 2.248", "O 2.248"], "the_replaced_atom's_bonds_ang": ["O 1.927", "O 1.927", "O 1.927", "O 2.071", "O 2.071", "O 2.071"], "atoms_near_the_dopant_ang": ["Sb 0.000 0.000 0.000", "O -2.059 0.134 -0.641", "O 1.146 1.716 -0.641", "O 0.914 -1.850 -0.641", "O -0.744 -1.358 1.629", "O -0.804 1.324 1.630", "O 1.548 0.034 1.630", "Ga 0.000 0.000 3.032", "Ga -2.567 1.459 0.793", "Ga 0.020 -2.953 0.793", "Ga 2.547 1.494 0.793", "Ga -2.549 -1.490 -1.490", "Ga -0.015 2.953 -1.490", "Ga 2.565 -1.463 -1.490", "O -1.508 -2.877 -0.628", "O -1.738 2.745 -0.628", "O 3.246 0.133 -0.628", "O 1.728 -0.122 -2.832", "O -0.970 -1.435 -2.832", "O -0.758 1.557 -2.832", "Ga 2.515 1.485 -2.058", "Ga 0.028 -2.920 -2.058", "Ga -2.543 1.435 -2.058", "Ga 0.000 0.000 -3.691", "Ga -2.500 -1.450 2.439", "Ga -0.006 2.890 2.439", "Ga 2.506 -1.440 2.439", "O -3.494 -0.007 1.627", "O 1.741 3.029 1.627", "O 1.753 -3.023 1.627"]}, "lattice_strain": {"method": "r²SCAN in VASP 6.6.1 (our patched build): the doped cell's stress, less the undoped cell's and corrected for the plane waves' cutoff and the forces left on its atoms, over the host's stiffness. This is the strain that would free the cell, to first order, averaged over the dopant's orientations. It includes the free carriers' own effect. The bands below are at the undoped lattice, and the gap's further change is the undoped host's under this strain, in r²SCAN.", "known_error": "Against measured lattices, for 17 dopants in Si, Ge, diamond, GaAs, GaSb and two oxides, the median error in the strain over the dopants' density was 0.25 Å³, or 9%, with every sign right, which passed our check. In those oxides, Nb's in SrTiO₃ was 1% too large, and Sn's in In₂O₃ 37% too small. It has no layered host.", "mean_linear_strain_percent": 0.25, "by_axis_percent": {"across c": 0.338, "along c": 0.073}, "linear_strain_over_the_dopants'_density_ang3": 3.86, "gap's_further_change_eV": -0.088}, "bands": {"method": "Each method is a self-consistent run in VASP 6.6.1 (our patched build) on the structure above, with a Gaussian smearing of 0.08 eV and no spin–orbit coupling. Our own script unfolds its orbitals by projecting them on the host's Bloch states. A doped cell's band edge is where most of the weight of the host's edge state has gone, so the dopant's own states may lie in the gap beyond it. Where the dopant splits degenerate states, an edge or valley is the mean of those that fold onto one k-point of the cell. Changes are from the same cell with no dopant, and an edge's own shift is against the mean potential at the cores of the host's atoms beyond the dopant's neighbours. A share on an atom is that of the weight within all the atoms' spheres. Carriers count as free where over half of their orbital (or 35%, if that gives a whole number of them) lies on the host's few states nearest the edge, or nearly all on its nearest dozen, and the edge itself holds some. Two filled orbitals that share one such state evenly count as one. The plane waves reach 430 eV, with the PAW files Ga_d_GW, O_GW and Sb_GW. The array folds host states near the conduction edge onto each other, and the dopant's self-consistent potential mixes them. The scattering potential is the root-mean-square matrix element between those that first become nearly level, about 1.04 eV from the edge and 0.59 Å⁻¹ apart, times the cell's volume. Where a second band is nearly level at the same wavevector, the mean includes the element with it too, which may be zero by symmetry. In the Born approximation the rate of scattering between them goes as its square. It isn't a mobility, and says nothing of scattering between other states. It's left out where the dopant mixes them strongly with further levels. Levels are from the doped cell's valence edge, and their ranges are over the k-points that were run. The dopant's own are the states with over a quarter of their weight on it, within the energies that were looked at. For these levels, an edge that isn't well defined is taken as the undoped cell's, aligned by the potential at the cores, or, in a cell with no free carriers or partly filled band, as its lowest empty level, if that is higher.", "known_error": "Which of a dopant's carriers are bound, and its own levels, weren't checked against measurements, and one dopant in a cell can't be a mixture of charge states. Mo on 6.25% of In₂O₃'s In sites has no free electrons here in HSE06, though measured Mo-doped films have 2 to 5×10²⁰ cm⁻³. In our tests on F in ZnO and Al in Si, a cutoff of 620 eV with finer grids moved the meta-GGAs' change of gap, Fermi level and mass by at most 1%. For Al in 54 atoms of Si, a finer k-mesh moved HSE06's by 3%, 1% and under 1%. The array's shape matters. For 147 dopants in two shapes of cell, scaled to one concentration, r²SCAN's change of gap differed by a median of 0.012 eV (28% of it), and for one in ten by over 0.04 eV, or more than its own size. ", "r²SCAN, a meta-GGA": {"k_mesh": "3×3×3, through Γ", "spin": "It was run without spin.", "outcome": "It gives no free carriers.", "undoped_gap_eV": 3.513, "conduction_edge": {"note": "It isn't well defined, since the dopant spreads its weight over levels that lie well apart.", "split_between": [{"shift_eV": -1.088, "weight_percent": 23}, {"shift_eV": 0.236, "weight_percent": 77}]}, "valence_edge": {"shift_eV": -0.009, "weight_kept_percent": 98, "on_the_dopant_percent": 0.1}, "gap_between_the_cell's_filled_and_empty_bands_at_the_k_points_run_eV": 1.21, "conduction_band_at_the_level_that_one_electron_for_each_dopant_would_reach": {"slope_over_the_undoped_band's": 0.94, "with_only_the_seven_nearest_put_down_to_the_array": 0.94, "with_the_array's_own_slowing": 0.9, "weight_kept_percent": 90, "on_the_dopant_percent": 1.5, "mostly_in_its_shell": "s", "on_the_replaced_atom_when_undoped_percent": 0.8}, "impurity_bands_in_the_gap": [{"mean_eV": 2.53, "range_eV": [2.43, 2.55], "filled_percent": 100, "on_the_dopant_percent": 34, "on_its_neighbours_percent": 52, "can_hold_electrons": 2}], "dopant's_own_levels": [{"shell": "s", "lies": "in the gap", "mean_eV": 2.53, "range_eV": [2.43, 2.55], "filled_percent": 100, "on_the_dopant_percent": 34}], "energies_looked_at_eV": [-1.2, 7.3]}, "TASK, a meta-GGA made for band gaps": {"k_mesh": "3×3×3, through Γ", "spin": "It was run without spin.", "outcome": "It gives no free carriers.", "undoped_gap_eV": 4.573, "gap_change_eV": 0.18, "conduction_edge": {"shift_eV": 0.173, "weight_kept_percent": 87, "on_the_dopant_percent": 2.4, "split_between": [{"shift_eV": -1.808, "weight_percent": 13}, {"shift_eV": 0.173, "weight_percent": 87}]}, "valence_edge": {"shift_eV": -0.007, "weight_kept_percent": 98, "on_the_dopant_percent": 0.2}, "gap_between_the_cell's_filled_and_empty_bands_at_the_k_points_run_eV": 1.92, "conduction_band_at_the_level_that_one_electron_for_each_dopant_would_reach": {"slope_over_the_undoped_band's": 0.96, "with_only_the_seven_nearest_put_down_to_the_array": 0.95, "with_the_array's_own_slowing": 0.92, "weight_kept_percent": 93, "on_the_dopant_percent": 1.0, "mostly_in_its_shell": "s", "on_the_replaced_atom_when_undoped_percent": 0.9}, "scattering_potential_for_electrons_eV_ang3": 120.0, "impurity_bands_in_the_gap": [{"mean_eV": 2.82, "range_eV": [2.77, 2.83], "filled_percent": 100, "on_the_dopant_percent": 35, "on_its_neighbours_percent": 54, "can_hold_electrons": 2}], "dopant's_own_levels": [{"shell": "s", "lies": "in the gap", "mean_eV": 2.82, "range_eV": [2.77, 2.83], "filled_percent": 100, "on_the_dopant_percent": 35}], "energies_looked_at_eV": [-1.2, 8.3], "notes": ["The cell's own gap is narrower than that between these edges, since other states lie between them."]}, "LAK, a meta-GGA made for gaps and bonding": {"k_mesh": "3×3×3, through Γ", "spin": "It was run without spin.", "outcome": "It gives no free carriers.", "undoped_gap_eV": 3.834, "conduction_edge": {"note": "It isn't well defined, since the dopant spreads its weight over levels that lie well apart.", "split_between": [{"shift_eV": -1.238, "weight_percent": 20}, {"shift_eV": 0.222, "weight_percent": 79}]}, "valence_edge": {"shift_eV": -0.01, "weight_kept_percent": 98, "on_the_dopant_percent": 0.2}, "gap_between_the_cell's_filled_and_empty_bands_at_the_k_points_run_eV": 1.363, "conduction_band_at_the_level_that_one_electron_for_each_dopant_would_reach": {"slope_over_the_undoped_band's": 0.95, "with_only_the_seven_nearest_put_down_to_the_array": 0.94, "with_the_array's_own_slowing": 0.91, "weight_kept_percent": 91, "on_the_dopant_percent": 1.4, "mostly_in_its_shell": "s", "on_the_replaced_atom_when_undoped_percent": 0.9}, "impurity_bands_in_the_gap": [{"mean_eV": 2.68, "range_eV": [2.61, 2.7], "filled_percent": 100, "on_the_dopant_percent": 36, "on_its_neighbours_percent": 52, "can_hold_electrons": 2}], "dopant's_own_levels": [{"shell": "s", "lies": "in the gap", "mean_eV": 2.69, "range_eV": [2.61, 2.7], "filled_percent": 100, "on_the_dopant_percent": 36}], "energies_looked_at_eV": [-1.2, 7.6]}, "no_result": {"HSE06": "It wasn't run in this cell."}, "agreement": "The methods agree on the number of free carriers."}, "run_times": ["PBEsol relaxation of a doped cell in VASP, 12 runs (40 to 80 atoms): 67 to 858 s each on 8 vCPUs (AMD EPYC, Intel Xeon).", "r²SCAN relaxation of a doped cell in VASP, 8 runs (40 to 160 atoms): 473 to 3,906 s each on 32 vCPUs (AMD EPYC, Intel Xeon).", "r²SCAN bands of the doped cell in VASP (160 atoms): 2,625 s on 32 vCPUs (AMD EPYC).", "r²SCAN bands of the undoped cell in VASP (160 atoms): 2,200 s on 32 vCPUs (AMD EPYC).", "TASK bands of the doped cell in VASP (160 atoms): 2,507 s on 32 vCPUs (Intel Xeon).", "TASK bands of the undoped cell in VASP (160 atoms): 2,181 s on 32 vCPUs (AMD EPYC).", "LAK bands of the doped cell in VASP (160 atoms): 1,929 s on 32 vCPUs (Intel Xeon).", "LAK bands of the undoped cell in VASP (160 atoms): 1,767 s on 32 vCPUs (AMD EPYC).", "r²SCAN stress of the doped cell in VASP (160 atoms): 3,247 s on 32 vCPUs (AMD EPYC).", "r²SCAN stress of the undoped cell in VASP (160 atoms): 3,319 s on 32 vCPUs (AMD EPYC)."]}